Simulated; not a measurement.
{"formula": "RbNaCeF6", "space_group": "P-31c", "property": "refractive index and optical absorption", "method": {"name": "r²SCAN by independent particles, moved to HSE06's gap, without excitons, local fields, phonons or spin–orbit coupling", "program": "dft", "known_error": "In our tests on 54 crystals with direct gaps over 1.2 eV, it missed the refractive index measured below the gap by 3% on average, while Abbe numbers were about a quarter too high, and absorption near the edge was often only half the measured."}, "notes": ["r²SCAN misplaces the f levels of Ce, so the transitions from or to them are unreliable.", "The onsets share the error of HSE06's gap. In our three tests on gaps that end in an empty f level, HSE06 without spin–orbit coupling lay 0 to 1.1 eV above the measured optical gap.", "Coordinates of k are in the reciprocal axes of the conventional cell.", "The remaining notes are on the crystal's structure and ground state.", "The gap of a halide in r²SCAN is typically 25 to 35% too narrow, by our tests."], "caution": "Some of these results are doubtful; see the notes after them.", "values": {"refractive_index_at_long_wavelengths": 1.42, "electronic_permittivity": 2.02, "refractive_index_at_589_nm": 1.43, "refractive_index_at_589_nm_by_polarisation": {"across c": 1.44, "along c": 1.42}, "birefringence_at_long_wavelengths": 0.025, "birefringence_at_589_nm": 0.026, "abbe_number": 48, "onset_of_direct_absorption_at_1_per_μm_eV": 5.8, "onset_above_band_gap_eV": 0.28, "onset_of_direct_absorption_at_10_per_μm_eV": 6.04, "direct_absorption_at_589_nm_per_μm": 0, "efficiency_of_an_ideal_solar_cell_0.5_μm_thick_by_direct_absorption_percent": 0.0}, "structure": {"cell": {"a": 6.037, "c": 11.594}, "sites": [["Rb", "2b", 0, 0, 0], ["Na", "2c", "1/3", "2/3", 0.25], ["Ce", "2d", "2/3", "1/3", 0.25], ["F", "12i", 0.0169, 0.3807, 0.6493]], "relaxed_in": "r²SCAN", "starting_structure": "a calculated one from the Alexandria database"}, "ground_state": {"method": "r²SCAN", "program": "dft", "energy_above_hull_meV_per_atom": 65, "magnetic_order": "none"}, "notes_on_the_results": {"notes": ["Every transition is moved up by 1.97 eV, which makes the least direct gap 5.53 eV, as in HSE06. That is also its band gap, to within 0.02 eV.", "The transition across r²SCAN's least direct gap, at a point near k = (0.34, 0.32, 0.11), is forbidden or nearly so: its Kane energy 2|p|²/m is under 0.01 eV. The first transition at that point whose mean Kane energy is 1 eV or more lies 1.66 eV higher.", "The polarisations' onsets lie close together: their spread, from where one reaches 1 per μm to where all do, is 0.02 eV.", "Up to 13 eV, the mean ε₂, smoothed by 0.1 eV, has 5 peaks, of which the lowest in energy and the most prominent are 1.5 at 6.1 eV, 2.2 at 7.2 eV, 2.7 at 8.1 eV and 3.0 at 12.0 eV.", "Spin–orbit coupling, which is left out, narrows the least direct gap by 0.15 eV, and may move the onsets by as much."]}, "run_times": {"this_property": ["HSE06 single point with band energies (18 atoms, 18 k-points, bands at 3 k-points): 54 s on 16 vCPUs (Intel Xeon).", "r²SCAN single point with independent-particle optics (18 atoms, 75 k-points, 167 bands, k·p interpolation between the k-points): 63 s on 4 vCPUs (Intel Xeon).", "r²SCAN single point with independent-particle optics (18 atoms, 75 k-points, 1 k-point for the optics, 61 empty bands): 36 s on 4 vCPUs (Intel Xeon).", "Together these used 21 vCPU-minutes."]}}